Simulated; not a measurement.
{"formula": "Cs2SnF6", "space_group": "P-3m1", "property": "Raman spectrum", "method": {"name": "harmonic modes at Γ, from force constants, Born charges and Raman tensors by perturbation theory in r²SCAN, with Placzek's formula for a powder's areas at 532 nm and 300 K, off resonance", "program": "The DFT code, with our own scripts for the modes, their symmetries and their areas", "known_error": "In our tests on 40 insulators, half of 110 measured Raman lines were met within 1.4%, and nine in ten within 7%; the line of largest area was the one that is measured strongest in 8 of 10 crystals (whose spectra we took from memory), and no efficiency was set against a measured one."}, "notes": ["Strongest means of largest area. Widths aren't calculated, and a narrow line may stand taller.", "Only a few kinds of bond are examined in naming a mode's motion, so it may also stretch others.", "The values leave out spin–orbit coupling.", "The remaining notes are on the crystal's structure and ground state.", "The gap of a halide in r²SCAN is typically 25 to 35% too narrow, by our tests."], "caution": "The crystal's structure or ground state is in some doubt; see the notes after the results.", "values": {"lines_allowed_by_symmetry": 7, "strongest_line_cm-1": 556, "strongest_line_percent_of_area": 58, "strongest_line_efficiency_1e-9_per_cm_per_sr": 44, "total_efficiency_1e-9_per_cm_per_sr": 76, "lines": [{"frequency_cm-1": 56, "symmetry": "A1g", "area_percent_of_strongest": 6, "kinetic_energy_and_motion": "Cs 100%"}, {"frequency_cm-1": 67, "symmetry": "Eg", "area_percent_of_strongest": 12, "kinetic_energy_and_motion": "Cs 69%, F 31%"}, {"frequency_cm-1": 81, "symmetry": "Eg", "area_percent_of_strongest": 7, "kinetic_energy_and_motion": "F 69%, Cs 31%; turns SnF₆ groups"}, {"frequency_cm-1": 238, "symmetry": "Eg", "area_percent_of_strongest": 31, "kinetic_energy_and_motion": "F 100%; bends SnF₆ groups"}, {"frequency_cm-1": 245, "symmetry": "A1g", "area_percent_of_strongest": 7, "kinetic_energy_and_motion": "F 100%; bends SnF₆ groups"}, {"frequency_cm-1": 452, "symmetry": "Eg", "area_percent_of_strongest": 10, "kinetic_energy_and_motion": "F 100%; stretches Sn–F antisymmetrically"}, {"frequency_cm-1": 556, "symmetry": "A1g", "area_percent_of_strongest": 100, "kinetic_energy_and_motion": "F 100%; stretches Sn–F symmetrically"}], "optical_modes_by_where_symmetry_allows_them": {"Raman": "3A1g + 4Eg", "infrared": "3A2u + 4Eu", "neither Raman nor infrared": "A1u + A2g"}, "mean_electronic_permittivity": 2.2}, "structure": {"cell": {"a": 6.328, "c": 4.998}, "sites": [["Cs", "2d", "1/3", "2/3", 0.3019], ["Sn", "1a", 0, 0, 0], ["F", "6i", 0.1504, 0.8496, 0.7809]], "relaxed_in": "r²SCAN", "starting_structure": "a calculated one from the Materials Project"}, "ground_state": {"method": "r²SCAN", "program": "dft", "energy_above_hull_meV_per_atom": 0, "magnetic_order": "none"}, "notes_on_the_results": {"notes": ["In the vibration at 556 cm⁻¹, with the largest move of an atom taken as 0.1 Å, the first-order changes of length include +0.10 Å for Sn–F (1.98 Å long) and −0.10 to 0.00 Å for Cs–F (3.12 to 3.29 Å long, and changing most at 3.12).", "A separate calculation of its harmonic spectrum, by frozen waves, found no imaginary mode at its own wavevectors.", "The remaining notes are on the crystal's structure and ground state.", "Learned potentials relaxed some other structures of this formula and put them higher, and DFT didn't calculate them, so one may still be lower."]}, "run_times": {"this_property": ["r²SCAN DFPT Γ-point phonons, permittivity and Born charges with their ground state (9 atoms, 80 k-points, further k-points of its own for the field's response): 11 s on 16 vCPUs (AMD EPYC).", "r²SCAN DFPT Raman tensors and χ⁽²⁾ with their ground state (9 atoms, 36 k-points, further k-points of its own for the field's response): 28 s on 16 vCPUs (Intel Xeon).", "Together these used 10 vCPU-minutes."]}}